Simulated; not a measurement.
{"formula": "Mn2IrTe6", "space_group": "P-31m", "property": "plasma frequency and Fermi velocity", "method": {"name": "r²SCAN+rVV10", "program": "The DFT code and BoltzTraP2 26.3.1", "known_error": "In our tests on 28 metals, its plasma frequencies missed the measured ones by 13% in the median and were mostly too high, most of all in the magnets Fe and FeSn, at 1.7 and 2.6 times the measured."}, "notes": ["BoltzTraP2 interpolated the bands from 168 irreducible k-points. The sums over the Fermi surface are at 300 K, without spin–orbit coupling. The plasma frequency is Drude's, unscreened. All electrons are taken to have one mean free path λ, which isn't calculated. Correlations that make electrons heavier are left out.", "These are the figures of the magnetic order that is given, and can change much with that order.", "The remaining notes are on the crystal's structure and ground state.", "r²SCAN+rVV10 can give a metal moments that are too large, or that the real one lacks, and can choose the wrong order."], "values": {"plasma_frequency_eV": 2.47, "rms_fermi_velocity_1e5_m_per_s": 4.65, "resistivity_times_mean_free_path_1e-16_ohm_m2": 41.1, "lowest_plasma_frequency_eV": 2.27, "highest_plasma_frequency_eV": 2.57, "resistivity_times_mean_free_path_along_best_axis_1e-16_ohm_m2": 38.6, "resistivity_times_mean_free_path_along_worst_axis_1e-16_ohm_m2": 46.9}, "structure": {"cell": {"a": 6.862, "c": 5.694}, "sites": [["Mn", "2c", "1/3", "2/3", 0], ["Ir", "1a", 0, 0, 0], ["Te", "6k", 0.3282, 0, 0.2504]], "relaxed_in": "r²SCAN+rVV10", "starting_structure": "a calculated one from the Alexandria database"}, "ground_state": {"method": "r²SCAN+rVV10", "program": "dft", "energy_above_hull_meV_per_atom": 34, "magnetic_order": "antiferromagnetic"}, "notes_on_the_results": {"notes": ["The plasma frequency is 2.57 eV in the ab plane and 2.27 along c, with a root mean square of 2.47. On their own k-mesh, these sums have 0.28 states per eV and atom at the Fermi level.", "The resistivity times λ is 38.6 × 10⁻¹⁶ Ω m² in the ab plane and 46.9 along c, with a harmonic mean of 41.1."]}, "run_times": {"this_property": ["r²SCAN+rVV10 single point with band energies, 5 runs (18 atoms, 320 k-points, spin-polarised): from 40 s (bands at 28 k-points) to 2.0 min (bands at 320 k-points) on 16 vCPUs (AMD EPYC), summing to 6.7 min.", "BoltzTraP2, band interpolation and Boltzmann transport, 3 runs (18 atoms, 16 bands): from 3 s (28 irreducible k-points) to 4 s (168 irreducible k-points) on 4 vCPUs (AMD EPYC), summing to 11 s.", "Together these used 1.8 vCPU-hours."]}}